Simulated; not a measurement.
{"formula": "RbB3O5", "space_group": "P2_12_12_1", "property": "band gap under pressure", "method": {"name": "r²SCAN, from cells of slightly less and more volume with the shape and atoms relaxed, at 0 K", "program": "dft", "known_error": "In our tests of r²SCAN on nine mostly stiff crystals without moments, the gap's dE/d ln V was on average 1.0 eV from the measured one and its dE/dP 7 meV per GPa, though a soft crystal's error per GPa can be many times that."}, "notes": ["The remaining notes are on the crystal's structure and ground state.", "The gap in r²SCAN is typically 20 to 30% too narrow, by our tests."], "values": {"gap_slope_with_pressure_meV_per_GPa": 250, "gap_slope_with_log_volume_eV": -6.04, "least_direct_gap_slope_with_log_volume_eV": -5.71, "hydrostatic_bulk_modulus_GPa": 24.2}, "structure": {"cell": {"a": 5.387, "b": 8.212, "c": 10.167}, "sites": [["Rb", "4a", 0.005, 0.2047, 0.133], ["B", "4a", 0.0396, 0.9421, 0.8144], ["B", "4a", 0.0943, 0.1554, 0.6486], ["B", "4a", 0.2037, 0.6139, 0.0361], ["O", "4a", 0.0579, 0.5523, 0.9394], ["O", "4a", 0.0619, 0.7811, 0.79], ["O", "4a", 0.1408, 0.4993, 0.5989], ["O", "4a", 0.1975, 0.771, 0.0775], ["O", "4a", 0.1946, 0.0491, 0.752]], "relaxed_in": "r²SCAN", "starting_structure": "a calculated one from the Materials Project"}, "ground_state": {"method": "r²SCAN", "program": "dft", "energy_above_hull_meV_per_atom": 0, "band_gap_eV": 6.24, "magnetic_order": "none"}, "notes_on_the_results": {"notes": ["With 2% less and more volume (steps of 0.02 in ln V), and the shape and atoms relaxed, the pressure changes by +0.50 and −0.46 GPa, which is a bulk modulus of 24.2 GPa. Each 1% of volume changes a by 0.57%, b by 0.26% and c by 0.17%.", "The r²SCAN gap changes by +119 meV when squeezed and by −122 meV when stretched, so dE/d ln V is −6.04 eV and dE/dP is 250.0 meV per GPa.", "The least direct gap changes by +115 meV when squeezed and by −114 meV when stretched, so its dE/d ln V is −5.71 eV and its dE/dP is 236.3 meV per GPa."]}, "run_times": {"this_property": ["r²SCAN relaxation in a fixed cell, 6 runs (36 atoms, 90 k-points): from 26 s to 67 s (both of those: 5 steps) on 16 vCPUs, summing to 4.2 min.", "r²SCAN single point with band energies, 3 runs (36 atoms, 24 k-points): from 13 s (bands at 53 k-points) to 44 s (bands at 54 k-points) on 16 vCPUs, summing to 85 s.", "Together these used 90 vCPU-minutes."]}}